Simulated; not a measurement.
{"formula": "Cd3MnS4", "space_group": "P-43m", "property": "magnetic ordering temperature, exchange couplings and magnons", "method": {"name": "r²SCAN+rVV10 fit to collinear orders' energies, with a classical Monte Carlo", "program": "The DFT code and UppASD 6.0.2", "known_error": "On insulators in our tests, it came within a quarter of the measured ordering temperature for 8 of 17, and was mostly too high."}, "notes": ["The couplings are from the energies of collinear orders, with the relaxed crystal held. 10 runs were made, in cells of up to 32 atoms. The k-meshes have 12 to 32 points.", "The Curie–Weiss temperature is much rougher than an ordering temperature, and can have the wrong sign where couplings compete.", "A coupling's neighbours are the number of such pairs that an atom of its first site has, on average.", "With the same couplings, quantum spins S would have mean-field and Curie–Weiss temperatures (S + 1)/S times as large as these classical ones.", "For Cr, Mn, Fe and Ni, r²SCAN's couplings are about 1.2 to 2.2 times too strong (judging by Alaei et al., arXiv:2504.15764). Classical spins order too low, which partly hides that in the temperature.", "The remaining notes are on the crystal's structure and ground state.", "Without a U, the gap in r²SCAN+rVV10 of a compound with moments on an open d shell can be several times too narrow.", "r²SCAN+rVV10 can choose the wrong magnetic order, or give one to a crystal that really has none."], "caution": "Some of these results are doubtful; see the notes after them.", "values": {"neel_temperature_K": 8.0, "mean_field_temperature_K": 18, "curie_weiss_temperature_K": -53, "model_keeps_the_order": true, "magnon_bandwidth_meV": 3.5, "mean_spins_with_what_they_induce_μB": {"Mn": 5.0}, "chief_couplings": [{"pair": "Mn–Mn", "distance_Å": 5.78, "neighbours": 6, "spins": "67% opposed", "J_meV": -0.2}, {"pair": "Mn–Mn", "distance_Å": 8.17, "neighbours": 12, "spins": "67% opposed", "J_meV": -1.04}]}, "structure": {"cell": {"a": 5.778}, "sites": [["Cd", "3c", 0, 0.5, 0.5], ["Mn", "1a", 0, 0, 0], ["S", "4e", 0.2413, 0.2413, 0.2413]], "relaxed_in": "r²SCAN+rVV10", "starting_structure": "a calculated one, made by putting other elements into a structure from the Materials Project or the Crystallography Open Database and relaxing it with the learned potential PET-OMat"}, "ground_state": {"method": "r²SCAN+rVV10", "program": "dft", "energy_above_hull_meV_per_atom": 13, "magnetic_order": "antiferromagnetic"}, "notes_on_the_results": {"notes": ["They are fitted to E = −Σ J e·e over pairs of unit vectors, so a positive J favours parallel spins. There are 2 couplings, out to 8.2 Å, which take in those of longer bonds. The fit misses the energies by 0.13 meV per spin, where those energies span 9.3 meV per spin. So large a misfit could hide weak couplings that matter, so the results are rough.", "All of one atom's couplings add up to: Mn +4.56 meV. In such a sum each counts as positive where it favours this order. In the model, parallel spins lie 9.1 meV per spin above this order, with the structure held.", "In the model this order is stable against every small turn, so no spiral, canting or other order lies lower.", "The order's stiffness depends on distant couplings, which stand in for all longer ones, so the Monte Carlo's figure is rough. Couplings that oppose this order cancel 50% of those that favour it. The Monte Carlo's figure is sensitive to errors in that share.", "The magnons are from linear spin-wave theory without anisotropy, and long waves travel at 3.0 km/s in the fastest direction and 0.67 in the slowest. But the long waves depend too much on distant couplings for that to be given as a value."]}, "run_times": {"this_property": ["r²SCAN+rVV10 single point, 6 runs (16 atoms, spin-polarised): from 25 s (3×3×3 k-mesh) to 40 s (32 k-points) on 4 vCPUs (Intel Xeon), summing to 3.4 min.", "r²SCAN+rVV10 single point, 4 runs (32 atoms, spin-polarised): from 12 s (16 k-points) to 22 s (12 k-points) on 16 vCPUs (Intel Xeon), summing to 69 s.", "UppASD, classical Heisenberg Monte Carlo temperature scan with the model's ground state and spin waves (2 spins and 18 couplings per cell, supercells of some thousands of spins): 21 s on 16 vCPUs (AMD EPYC).", "Together these used 37 vCPU-minutes."]}}